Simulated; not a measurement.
{"formula": "LiEuF3", "space_group": "Pm-3m", "property": "effective masses", "method": {"name": "r²SCAN without spin–orbit coupling or phonons, as the bare bands' conductivity masses, averaged over each edge's carriers at 300 K", "program": "The DFT code and BoltzTraP2 26.3.1", "known_error": "We have no test on magnets or on bands as narrow as its holes', whose masses depend strongly on the functional, and whose real carriers often hop as small polarons."}, "notes": ["The distance to the next band is the least at one k-point, among the states within 0.1 eV of the edge.", "A density-of-states mass is that of one band with both spins which would hold as many carriers.", "Spin–orbit coupling on its heavy atoms can change the masses markedly.", "The moments are held in their order, which a real crystal may have lost at 300 K. Another order, even of nearly the same energy, can halve or double a heavy mass.", "Values are capped at 50 mₑ. A heavier mass is only rough, and the interpolation's noise can make it far too light.", "r²SCAN puts europium's filled 4f states too high, so the holes here may be theirs where a real crystal's aren't.", "The remaining notes are on the crystal's structure and ground state.", "r²SCAN can make the volume of a compound of divalent Eu 5% too small.", "r²SCAN puts europium's filled 4f states too high, so the real gap may be much wider than r²SCAN's.", "r²SCAN can choose the wrong magnetic order, or give one to a crystal that really has none."], "caution": "Some of these results are doubtful; see the notes after them.", "values": {"electron_mass_mₑ": 0.58, "electron_density_of_states_mass_mₑ": 0.57, "effective_density_of_conduction_states_at_300_K_per_cm3": 1.1e+19, "conduction_bottom_at": "Γ", "distance_to_the_next_conduction_band_of_its_spin_eV": 0.0, "distance_to_the_conduction_bottom_of_the_other_spin_eV": 0.93, "hole_mass_mₑ": 39, "hole_density_of_states_mass_mₑ": "over 50", "valence_top_at": "Γ", "distance_to_the_next_valence_band_of_its_spin_eV": 0.0, "distance_to_the_valence_top_of_the_other_spin_eV": "over 3"}, "structure": {"cell": {"a": 3.819}, "sites": [["Li", "1a", 0, 0, 0], ["Eu", "1b", 0.5, 0.5, 0.5], ["F", "3d", 0.5, 0, 0]], "relaxed_in": "r²SCAN", "starting_structure": "a calculated one from the Open Quantum Materials Database"}, "ground_state": {"method": "r²SCAN", "program": "dft", "energy_above_hull_meV_per_atom": 36, "magnetic_order": "ferromagnetic"}, "notes_on_the_results": {"notes": ["Two bands of one spin meet at the conduction bottom, to within 5 meV.", "Holes, whose edge lies at Γ: 39.5 mₑ in all directions. Their density-of-states mass, that of one band with both spins which would hold as many carriers as all their valleys do, is 55 mₑ. Three bands of one spin meet at the edge, to within 5 meV. The other spin's edge lies about 6.15 eV lower.", "The gap of these bands, 1.11 eV, is well under HSE06's, 3.53, so their edges may be other states than the real ones, or have other shapes.", "The remaining notes are on the crystal's structure and ground state.", "The gap depends on the magnetic order: on the k-points of the final runs in r²SCAN, an order with opposed spins at +4.1 meV per Eu has a gap about 0.3 eV wider than the given order's."]}, "run_times": {"this_property": ["r²SCAN single point with band energies, 6 runs (5 atoms, 1,024 k-points, spin-polarised): from 8 s (bands at 1 k-point) to 19 s (bands at 320 k-points) on 4 vCPUs (Intel Xeon), summing to 78 s.", "BoltzTraP2, band interpolation and Boltzmann transport (5 atoms, 9 bands, 116 irreducible k-points): 16 s on 4 vCPUs (AMD EPYC).", "Together these used 6.3 vCPU-minutes."]}}